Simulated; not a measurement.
{"formula": "FeMoN2", "space_group": "P6_3/mmc", "property": "relaxed structure and formation energy", "method": {"name": "r²SCAN", "program": "dft", "known_error": "On magnetic metals in our tests, it missed measured formation enthalpies by 0.08 eV per atom and volumes by 2% on average. Its competing phases and elements may have used any of our builds. Put on one zero, their energies agreed within 0.13 meV per atom in nine of ten, but about one magnetic run in fifty ended in another state."}, "notes": ["A learned potential took the relaxation's first steps, and DFT finished it. No distortion of lower symmetry was looked for, except any that an order of spins or orbitals brings, so the crystal may be unstable against one.", "The hull is built from a list of measured and predicted phases of these elements, in the same method. Most of those were relaxed by a learned potential and then loosely by DFT, which in a few left the potential's cell as it was.", "In our tests the cohesive energies of 22 transition metals missed by 0.4 eV per atom on average, and a compound carries its elements' errors in proportion.", "The states at the Fermi level are averaged over about 0.1 eV.", "Our list of phases has no other structure of this formula, so none was compared.", "r²SCAN can give a metal moments that are too large, or that the real one lacks, and can choose the wrong order."], "caution": "Some of these results are doubtful; see the notes after them.", "values": {"formation_energy_eV_per_atom": -0.405, "energy_above_hull_meV_per_atom": 0, "cohesive_energy_eV_per_atom": 5.37, "band_gap_eV": 0.0, "states_at_fermi_level_per_eV_per_atom": 0.21, "unenhanced_sommerfeld_coefficient_mJ_per_K2_per_mol_of_atoms": 0.49, "density_g_per_cm3": 7.68, "volume_Å3_per_atom": 9.72, "magnetic_order": "antiferromagnetic", "kind_of_order_is_decided_in_this_method": null, "net_moment_μB_per_formula_unit": 0.0, "dimensions_of_bonding": 3, "is_polar": false, "nearest_neighbours_Å": {"Mo–N": 2.11, "Fe–N": 2.18}, "neighbours": {"Fe": "6 N at 2.18 Å, 2 Mo at 2.73 Å and 6 Fe at 2.87 Å [FeN₆ octahedron, angles 82 to 98°]", "Mo": "6 N at 2.11 Å, 2 Fe at 2.73 Å and 6 Mo at 2.87 Å [MoN₆ trigonal prism]", "N": "3 Mo at 2.11 Å and 3 Fe at 2.18 Å"}, "lowest_mixture_of_other_formulas": [{"formula": "Mo5N6", "space_group": "P6_3/mcm", "share_of_atoms": 0.55, "formation_energy_eV_per_atom": -0.595, "structure_is_by_analogy": true}, {"formula": "FeN", "space_group": "F-43m", "share_of_atoms": 0.386, "formation_energy_eV_per_atom": -0.15, "structure_is_from": "the Materials Project"}, {"formula": "Fe8N", "space_group": "I4/mmm", "share_of_atoms": 0.064, "formation_energy_eV_per_atom": -0.06, "structure_is_from": "the Materials Project"}], "energy_above_that_mixture_meV_per_atom": -16}, "structure": {"cell": {"a": 2.866, "c": 10.939}, "sites": [["Fe", "2a", 0, 0, 0], ["Mo", "2b", 0, 0, 0.25], ["N", "4f", "1/3", "2/3", 0.1304]], "relaxed_in": "r²SCAN", "before_relaxation": {"source": "a calculated one from the Open Quantum Materials Database", "space_group": "P6_3/mmc", "cell": {"a": 2.851, "c": 10.647}, "sites": [["Fe", "2a", 0, 0, 0], ["Mo", "2b", 0, 0, 0.25], ["N", "4f", "1/3", "2/3", 0.1235]]}}, "notes_on_the_results": {"notes": ["Through its 6 N, Fe shares faces with 2 Mo, edges with 6 Fe, and corners with 12 Mo. Through its 6 N, Mo shares faces with 2 Fe, edges with 6 Mo, and corners with 12 Fe.", "The formation energy is relative to ferromagnetic bcc Fe, bcc Mo and N₂ molecules.", "The relaxed crystal is itself among the listed phases, one built by analogy with a form of MnMoN₂.", "In its magnetic order, a distortion strains the crystal by up to 0.3% and shifts atoms by up to 0.01 Å, which is averaged out in the structure that is given.", "It has no gap, as the valence and conduction bands overlap, by at least 0.55 eV.", "The search for the ground state has two passes, and its times and messages cover both. That descent is used where it ends clearly lower. The competing phases had no such descent, so a magnetic one may have a lower state too, which would raise the crystal against it.", "The filling of the orbitals can lower the symmetry, and so split sites and k-points that would be equivalent. The space group, polarity and names of k-points here are those of the structure with any slight distortion averaged out. To within 0.01 Å, the relaxed atoms themselves have the space group Cmcm."]}, "run_times": {"relaxation_and_ground_state": ["The learned potential PET-OMat, first guess at the structure, which DFT may not use (8 atoms): 7 s on 4 vCPUs (Intel Xeon).", "r²SCAN single point, 3 runs (8 atoms): from 8 s (192 k-points, spin-polarised) to 20 s (784 k-points, spin-polarised, light settings) on 4 vCPUs, summing to 37 s.", "r²SCAN single point, 5 runs (spin-polarised, light settings): from 17 s (16 atoms, 392 k-points) to 34 s (32 atoms, 192 k-points) on 16 vCPUs (AMD EPYC), summing to 2.0 min.", "r²SCAN relaxation, 2 runs (8 atoms, 676 k-points, spin-polarised): 33 s (5 steps) and 36 s (6 steps) on 16 vCPUs (AMD EPYC).", "r²SCAN relaxation, 2 runs (8 atoms, spin-polarised): 86 s (1,445 k-points, 4 steps) and 1.8 min (676 k-points, 5 steps) on 4 vCPUs (Intel Xeon).", "r²SCAN single point, 5 runs (spin-polarised): from 22 s (8 atoms, 768 k-points, light settings) to 49 s (16 atoms, 392 k-points, light settings) on 4 vCPUs (AMD EPYC), summing to 2.7 min.", "r²SCAN single point (8 atoms, 1,445 k-points, spin-polarised): 21 s on 16 vCPUs (AMD EPYC).", "r²SCAN relaxation, 2 runs (spin-polarised): 20 s (16 atoms, 112 k-points, 7 steps) and 56 s (8 atoms, 1,296 k-points, 6 steps) on 16 vCPUs.", "r²SCAN relaxation, 6 runs (8 atoms, spin-polarised): from 21 s (676 k-points, 5 steps) to 2.1 min (1,296 k-points, 5 steps) on 4 vCPUs (Intel Xeon), summing to 9.2 min.", "r²SCAN search for the lowest filling of the orbitals, 5 runs (spin-polarised): from 28 s (8 atoms, 784 k-points, light settings) to 3.0 min (16 atoms, 392 k-points, light settings) on 4 vCPUs (Intel Xeon), summing to 5.2 min.", "r²SCAN single point with band energies, 6 runs (8 atoms, 1,296 k-points, spin-polarised): from 72 s (bands at 927 k-points) to 1.9 min (bands at 15 k-points) on 4 vCPUs (Intel Xeon), summing to 9.1 min.", "Together these used 3.3 vCPU-hours."]}}